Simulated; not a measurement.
{"formula": "Ti3NbSb", "space_group": "P-1", "property": "plasma frequency and Fermi velocity", "method": {"name": "r²SCAN", "program": "The DFT code and BoltzTraP2 26.3.1", "known_error": "In our tests on 28 metals, its plasma frequencies missed the measured ones by 13% in the median and were mostly too high, most of all in the magnets Fe and FeSn, at 1.7 and 2.6 times the measured."}, "notes": ["BoltzTraP2 interpolated the bands from 6402 irreducible k-points. The sums over the Fermi surface are at 300 K, without spin–orbit coupling. The plasma frequency is Drude's, unscreened. All electrons are taken to have one mean free path λ, which isn't calculated. Correlations that make electrons heavier are left out.", "These are the figures of the magnetic order that is given, and can change much with that order."], "caution": "The crystal's structure or ground state is in some doubt; see the notes after the results.", "values": {"plasma_frequency_eV": 1.66, "rms_fermi_velocity_1e5_m_per_s": 1.68, "resistivity_times_mean_free_path_1e-16_ohm_m2": 33.1, "lowest_plasma_frequency_eV": 1.47, "highest_plasma_frequency_eV": 1.95, "resistivity_times_mean_free_path_along_best_axis_1e-16_ohm_m2": 26.0, "resistivity_times_mean_free_path_along_worst_axis_1e-16_ohm_m2": 39.3}, "structure": {"cell": {"a": 4.939, "b": 5.698, "c": 6.939, "alpha": 79.4, "beta": 70.35, "gamma": 81.89}, "sites": [["Ti", "2i", 0.1391, 0.2908, 0.6145], ["Ti", "2i", 0.3805, 0.0987, 0.2032], ["Ti", "2i", 0.444, 0.6062, 0.1874], ["Nb", "1a", 0, 0, 0], ["Nb", "1c", 0, 0.5, 0], ["Sb", "2i", 0.2434, 0.7754, 0.6014]], "relaxed_in": "r²SCAN", "starting_structure": "a calculated one from the Alexandria database"}, "ground_state": {"method": "r²SCAN", "program": "dft", "energy_above_hull_meV_per_atom": 62, "magnetic_order": "antiferromagnetic", "kind_of_order_is_decided_in_this_method": false}, "notes_on_the_results": {"notes": ["The plasma frequency is 1.95 eV at 9° from b, 1.51 at 5° from the normal to the bc plane and 1.47 at 17° from the normal to the ab plane, with a root mean square of 1.66. On their own k-mesh, these sums have 0.67 states per eV and atom at the Fermi level.", "The resistivity times λ is 26.0 × 10⁻¹⁶ Ω m² at 8° from b, 37.3 at 11° from a and 39.3 at 8° from the normal to the ab plane, with a harmonic mean of 33.1.", "The remaining notes are on the crystal's structure and ground state.", "The magnetic order is undecided, since the lowest states are too close to rank with confidence. Only some starts reach its moments, and DFT often gives such a metal moments that the real one lacks, so this one's may not be real."]}, "run_times": {"this_property": ["r²SCAN single point with band energies, 26 runs (20 atoms, 288 k-points, spin-polarised): from 2.1 min (bands at 100 k-points) to 5.2 min (bands at 493 k-points) on 16 vCPUs (AMD EPYC), summing to 1.7 h.", "BoltzTraP2, band interpolation and Boltzmann transport, 4 runs (20 atoms, 26 bands): from 6 s (100 irreducible k-points) to 37 s (2,378 irreducible k-points) on 4 vCPUs (AMD EPYC), summing to 59 s.", "BoltzTraP2, band interpolation and Boltzmann transport (20 atoms, 26 bands, 6,402 irreducible k-points): 1.7 min on 32 vCPUs (Intel Xeon).", "Together these used 29 vCPU-hours."]}}